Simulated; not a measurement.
{"formula": "Na2HgIn2I6", "space_group": "P-1", "property": "Bader charges", "method": {"name": "r²SCAN+rVV10, with Bader's analysis of the density", "program": "our DFT code", "known_error": "In our tests on over 100 crystals, our DFT code's and VASP's mean charges of an element differed by 0.01 e in the median, and by about 0.3 e at most, in perchlorates, where our DFT code's match a calculation with all the electrons."}, "notes": ["Sites are numbered by element in the order of the structure's list, and are given only where an element's atoms differ by 0.05 e or more.", "A Bader charge is not an oxidation state: in a salt it's usually smaller, and in an alloy it also counts how the atoms share the space.", "Our own script averages the atoms' charges, and gives any maximum of the density on a bond between two like atoms of a non-metal or metalloid to those atoms.", "The values leave out spin–orbit coupling.", "The remaining notes are on the crystal's structure and ground state.", "The gap of a halide in r²SCAN+rVV10 is typically 25 to 35% too narrow, by our tests."], "caution": "The crystal's structure or ground state is in some doubt; see the notes after the results.", "structure": {"cell": {"a": 6.593, "b": 8.101, "c": 10.891, "alpha": 108.98, "beta": 95.64, "gamma": 111.73}, "sites": [["Na", "2i", 0.44, 0.2713, 0.6076], ["Hg", "1a", 0, 0, 0], ["In", "2i", 0.2936, -0.0095, 0.1834], ["I", "2i", 0.1441, 0.851, 0.3812], ["I", "2i", 0.3561, 0.6448, 0.6486], ["I", "2i", 0.4705, 0.2371, 0.8941]], "relaxed_in": "r²SCAN+rVV10", "starting_structure": "a calculated one from the Alexandria database"}, "values": {"mean_charges_e": {"Na": 0.88, "Hg": -0.03, "In": 0.91, "I": -0.59}, "charges_of_unlike_sites_e": {"I1": -0.62, "I2": -0.61, "I3": -0.54}, "mean_basin_volumes_Å3": {"Na": 11.2, "Hg": 37.2, "In": 25.0, "I": 54.8}}, "ground_state": {"method": "r²SCAN+rVV10", "program": "our DFT code", "energy_above_hull_meV_per_atom": 68, "magnetic_order": "none"}, "notes_on_the_results": {"notes": ["The basins leave out 11% of the cell, where the density is under 0.001 electrons per bohr³.", "The remaining notes are on the crystal's structure and ground state.", "The crystal's strongest bonds, judged by their lengths, formed layers before its relaxation, and now form a three-dimensional network."]}, "run_times": {"this_property": ["Our DFT code, r²SCAN+rVV10 single point with Bader charges (11 atoms, 90 k-points): 16 s on 16 vCPUs (Intel Xeon)."]}}